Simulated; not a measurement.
{"formula": "C4H5O2N3", "space_group": "P2_1", "property": "electric field gradients and quadrupole couplings", "method": {"name": "r²SCAN+rVV10", "program": "dft", "known_error": "In our tests on 74 crystals, 83 quadrupole couplings of various elements lay typically 10% from the measured ones, and within 25% four times in five, though small ones can be far off."}, "notes": ["The gradients are for atoms at rest. Vzz is the tensor's principal value of largest size. A coupling is the size of eQVzz/h, for the isotope's tabulated quadrupole moment Q (Stone, IAEA, INDC(NDS)-0833, 2021). A site's number counts its element's sites in the structure's order.", "Our tests had no ²H, and no ¹⁴N in a molecule. Where water or a CH₃, NH₃ or NH₄ group turns, a measured coupling is an average, and can be far smaller.", "The remaining notes are on the crystal's structure and ground state.", "In a crystal of molecules, the gap in r²SCAN+rVV10 was typically 35 to 45% narrower than by G₀W₀ in our tests."], "caution": "Some of these results are doubtful; see the notes after them.", "values": {"sites": {"C1": {"Vzz_1e21_V_per_m2": -3.07, "asymmetry": 0.62}, "C2": {"Vzz_1e21_V_per_m2": -2.26, "asymmetry": 0.5}, "C3": {"Vzz_1e21_V_per_m2": -0.49, "asymmetry": 0.66}, "C4": {"Vzz_1e21_V_per_m2": 3.44, "asymmetry": 0.26}, "H1": {"Vzz_1e21_V_per_m2": 2.88, "asymmetry": 0.04, "isotope": "2H", "quadrupole_coupling_size_MHz": 0.199, "highest_NQR_line_MHz": 0.151}, "H2": {"Vzz_1e21_V_per_m2": 3.47, "asymmetry": 0.16, "isotope": "2H", "quadrupole_coupling_size_MHz": 0.24, "highest_NQR_line_MHz": 0.189}, "H3": {"Vzz_1e21_V_per_m2": 1.74, "asymmetry": 0.26, "isotope": "2H", "quadrupole_coupling_size_MHz": 0.121, "highest_NQR_line_MHz": 0.098}, "H4": {"Vzz_1e21_V_per_m2": 3.58, "asymmetry": 0.13, "isotope": "2H", "quadrupole_coupling_size_MHz": 0.247, "highest_NQR_line_MHz": 0.194}, "H5": {"Vzz_1e21_V_per_m2": 2.12, "asymmetry": 0.16, "isotope": "2H", "quadrupole_coupling_size_MHz": 0.147, "highest_NQR_line_MHz": 0.116}, "O1": {"Vzz_1e21_V_per_m2": -12.3, "asymmetry": 0.68, "isotope": "17O", "quadrupole_coupling_size_MHz": 7.64, "highest_NQR_line_MHz": 2.13}, "O2": {"Vzz_1e21_V_per_m2": -11.4, "asymmetry": 0.84, "isotope": "17O", "quadrupole_coupling_size_MHz": 7.03, "highest_NQR_line_MHz": 1.91}, "N1": {"Vzz_1e21_V_per_m2": 7.75, "asymmetry": 0.89, "Vzz_axis": "at 81° to the line to its nearest atom, an H", "isotope": "14N", "quadrupole_coupling_size_MHz": 3.83, "highest_NQR_line_MHz": 3.72}, "N2": {"Vzz_1e21_V_per_m2": -8.17, "asymmetry": 0.36, "Vzz_axis": "at 76° to the line to its nearest atom, an H", "isotope": "14N", "quadrupole_coupling_size_MHz": 4.04, "highest_NQR_line_MHz": 3.39}, "N3": {"Vzz_1e21_V_per_m2": 7.53, "asymmetry": 0.6, "Vzz_axis": "towards a neighbouring N", "isotope": "14N", "quadrupole_coupling_size_MHz": 3.72, "highest_NQR_line_MHz": 3.35}}}, "structure": {"cell": {"a": 4.565, "b": 4.935, "c": 10.511, "beta": 90.55}, "sites": [["C", "2a", 0.0541, 0, 0.1235], ["C", "2a", 0.0562, 0.391, 0.6767], ["C", "2a", 0.1282, 0.5714, 0.7764], ["C", "2a", 0.3487, 0.7872, 0.775], ["H", "2a", 0.0767, 0.0819, 0.0292], ["H", "2a", 0.1336, 0.2077, 0.5084], ["H", "2a", 0.2794, 0.5582, 0.318], ["H", "2a", 0.3547, 0.48, 0.5468], ["H", "2a", 0.3842, 0.6712, 0.1203], ["O", "2a", 0.3858, 0.9211, 0.876], ["O", "2a", 0.4868, 0.8223, 0.6712], ["N", "2a", 0.1557, 0.7261, 0.2819], ["N", "2a", 0.1599, 0.3846, 0.5562], ["N", "2a", 0.2207, 0.7947, 0.1605]], "relaxed_in": "r²SCAN+rVV10", "starting_structure": "a measured one from the Crystallography Open Database"}, "ground_state": {"method": "r²SCAN+rVV10", "program": "dft", "energy_above_hull_meV_per_atom": 168, "magnetic_order": "none"}, "notes_on_the_results": {"notes": ["By Löwdin's projections, N1's p orbital along the axis of Vzz holds 1.05 electrons, and the two across it 1.43 each on average; N2's p orbital along the axis of Vzz holds 1.69 electrons, and the two across it 1.27 each on average; N3's p orbital along the axis of Vzz holds 1.04 electrons, and the two across it 1.41 each on average. These counts move charge from anions to cations, so they compare only between sites with like neighbours, and to about 0.03 electron. In our tests such counts followed large changes of a gradient, but not always those of about 10%.", "Where the asymmetry is near 1, Vzz's sign and axis say little.", "The remaining notes are on the crystal's structure and ground state.", "Its volume ends 8% smaller than in the measured structure from which it began. The calculation leaves out thermal and zero-point expansion.", "Learned potentials relaxed some other structures of this formula and put them higher, and DFT didn't calculate them, so one may still be lower."]}, "run_times": {"this_property": ["r²SCAN+rVV10 single point with electric field gradients (28 atoms, 168 k-points): 14 s on 16 vCPUs (AMD EPYC).", "r²SCAN+rVV10 single point (28 atoms, 168 k-points): 17 s on 16 vCPUs (AMD EPYC).", "Together these used 8.3 vCPU-minutes."]}}